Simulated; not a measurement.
{"formula": "MgRh6Bi4", "space_group": "P-6m2", "property": "optical response and colour of a metal", "method": {"name": "r²SCAN", "program": "dft", "known_error": "In our tests on 21 metals, its reflectance near 633 nm missed the measured one by 4 percentage points in the median, but by 19 to 28 in copper, TiN and AuAl₂, and in an earlier test by 38 in VN."}, "notes": ["The spectrum is that of independent particles, without local fields or spin–orbit coupling. The free electrons' damping isn't calculated, but taken as 0.1 eV. The transitions between bands are smeared by 0.1 eV, and their lifetimes, which would smooth peaks and dips, are left out.", "A reflectance is a flat surface's at normal incidence, and the colour is that of its mirror reflection in daylight. They and ε are means over polarisations. The film is free-standing and has that mean ε, and the sunlight is AM1.5G. The sphere is far smaller than the wavelength, and a value for a range is a mean over photon energy.", "The lowest plasmon is taken as the first energy at which ε₁ rises through zero with an ε₂ under 2, or under 5 if that zero is sharp. The strongest peak of energy loss can lie far higher. Over 8 eV ε₁ often grazes zero, so the plasmon can be many eV wide, and another zero could have counted. Its energy hasn't been tested against measurement."], "values": {"unscreened_plasma_energy_of_free_electrons_eV": 2.7, "least_unscreened_plasma_energy_over_polarisations_eV": 2.58, "polarisation_of_plasmon_and_onset": "along c", "lowest_plasmon_eV": 16.7, "interband_onset_eV": null, "reflectance_percent": {"450 nm": 50, "550 nm": 51, "633 nm": 50, "650 nm": 50}, "permittivity_at_633_nm": {"ε1": 4.4, "ε2": 20}, "interband_ε2": {"0.5 eV": 52, "0.75 eV": 38, "1 eV": 31, "1.25 eV": 28, "1.5 eV": 24, "2 eV": 20, "3 eV": 15, "5 eV": 7.8}, "colour_CIELAB": {"L*": 77, "a*": 0, "b*": 1, "C*": 1}, "sunlight_absorbed_by_an_opaque_piece_percent": 46, "daylight_through_a_10_nm_film_percent": 23, "width_of_hyperbolic_range_eV": 0.0, "absorption_of_a_small_sphere_in_water_um2_per_um3": {"400 to 700 nm": 14, "700 to 1350 nm": 5.4}, "mean_interband_ε2_from_800_to_2500_nm": 33}, "structure": {"cell": {"a": 7.977, "c": 3.852}, "sites": [["Mg", "1a", 0, 0, 0], ["Rh", "3j", 0.5329, 0.4671, 0], ["Rh", "3k", 0.1934, 0.8066, 0.5], ["Bi", "1c", "1/3", "2/3", 0], ["Bi", "3k", 0.8128, 0.1872, 0.5]], "relaxed_in": "r²SCAN", "starting_structure": "a guess, made by putting other elements into a known structure and scaling its cell"}, "ground_state": {"method": "r²SCAN", "program": "dft", "energy_above_hull_meV_per_atom": 191, "magnetic_order": "none"}, "notes_on_the_results": {"notes": ["The free electrons' plasma energy is 2.70 eV (2.6 across c and 2.9 along c). The plasmon is given for light polarised along c, where the crystal conducts best. That polarisation's ε₁ first rises through zero at 0.75 eV, but with an ε₂ of 33 that is too damped to count as a plasmon. The lowest zero that is sharp, or has little loss, is the plasmon at 16.70 eV.", "For light polarised along c, the ε₂ of the transitions between bands is already over 1 at 0.3 eV, the lowest energy that is looked at, so no onset is given. A clear window, in which it stays under 1 just above the plasmon, is looked for only where the plasmon lies under 5 eV.", "At 633 nm, depending on the polarisation, it reflects 52% across c and 48% along c, a contrast of 4 points.", "The absorption of a small sphere of it in water has no strong, clear peak between 0.5 and 5 eV, but rises to 62 μm² per μm³ by 5 eV. The sphere's plasmon needs ε₁ near −3.5 and a small ε₂.", "From 2.63 eV to 3.57 eV, ε₁ is negative for one polarisation and positive for another, and that is the widest of several such stretches. But to count as hyperbolic it has to be larger in size than ε₂ in both, and no such range is 0.05 eV wide. Within that stretch it comes nearest at 2.92 eV, where ε is −1.7 + 15i across c and 4.0 + 16i along c."]}, "run_times": {"this_property": ["r²SCAN single point with independent-particle optics (11 atoms, 396 k-points, 180 bands, k·p interpolation between the k-points): 3.0 min on 4 vCPUs (AMD EPYC)."]}}